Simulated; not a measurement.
{"step": "Al(CH3)3F* → Al(CH3)3* + F*", "face": "W(110)", "about": "Part of a network of reactions for the thermal atomic layer deposition of W on itself. The slab was cut from the crystal at rev-vdW-DF2's lattice (a = 3.172 Å), and is 6.7 Å thick, with its lowest 50% of atoms held. In rev-vdW-DF2's tests of this slab with Cl, CO and an adatom, a finer k-mesh than the energies' moved an energy of adsorption by up to 0.04 eV (2.1%), a wider cell (where the site was the same) by 0.010 eV (0.5%), and more held layers by 0.02 eV (0.8%), where the percentages are of those energies' mean size.", "method": "Plane-wave PAW DFT in our DFT code. rev-vdW-DF2 made the structures and vibrations, from starts that learned potentials proposed, and r²SCAN+rVV10, optB88-vdW and RPBE are single points on those structures. optB88-vdW is close kin to rev-vdW-DF2, so their agreement shows little, and RPBE has no dispersion, so it binds large fragments too weakly. A star marks what is adsorbed. Each fragment is alone in its cell on a clean face, where a film that grows is crowded and rough. Energies are electronic, with no zero-point energy unless they say so. The slab is W64, with its lowest 32 atoms held, in a cell of 1.14 nm² by 25 Å, with a dipole correction. Its k-mesh is 3×3 for structures and 3×3 for energies, which are extrapolated from a Gaussian smearing of 0.2 eV. Each energy had a search for lower electronic states. rev-vdW-DF2's also tested for a magnet, and the other methods have spin only where it found one. Wavenumbers are with the slab held still, so by the reduced mass the stretch of a bond to one of its atoms is too low, by up to about half where that atom is much the lighter. Reactants and products are each at their lowest found, and apart, from runs that aren't among those timed here. For a metal complex that any cycle doses, a whole silane, H2, O2, O3 and N2O, that is only among the forms in which it lands from the gas. Atoms count as bonded within 1.22 times the sum of their covalent radii plus 0.1 Å, and hollows of different stacking aren't told apart.", "search": "The learned potential PET-MAD began 36 scans and 80 guesses with the bonds half made, and refined the lowest, which it also tried at 24 other places. Another learned potential climbed from 32 copies of the lowest tops. DFT tried 1 of the lowest paths, and a lower one may exist. Moves between sites and conformers are taken to be faster than the step. One calculator jumped between all these structures, which is the likely cause of any warning on its trajectory's energy.", "known_errors": ["Against 15 barriers of small molecules on Ru, Rh, Ir and NiAl, derived from measurements (three are those of functionals that match molecular beams, one of them RPBE), the mean absolute error was 0.41 eV (46% of the mean size) in rev-vdW-DF2, 0.50 (55%) in r²SCAN+rVV10, 0.35 (39%) in optB88-vdW and 0.16 (18%) in RPBE. On average rev-vdW-DF2 put the 7 from the gas 0.56 eV (77%) too low, the 5 splittings on the surface 0.29 eV (31%) too low and the 3 recombinations 0.28 eV (22%) too high. In rev-vdW-DF2, 29 differences between them of over 0.2 eV (0.87 on average) were 58% off, and 86% had the right sign. So rev-vdW-DF2 missed our pass mark (0.2 eV and 25%, with differences under 50% off and 85% right in sign). RPBE met it. Trends between faces are barely tested. No measured case had a halogen, a precursor or a large ligand, or was on Mo or a silicide.", "In all 26 whole reactions that were checked against tabulated enthalpies (of metal halides, carbonyls and RuO₄), all four methods put the way from the gaseous precursor to the film too far uphill, by a mean 1.6 to 1.9 eV a molecule (47% to 57% of the mean size). Their spread doesn't show this error, and how it's shared among the steps is unknown.", "A random 162 steps were searched again on PET-MAD alone, about three times as hard and from another seed. In rev-vdW-DF2 its top was over 0.1 eV lower (about 14% of a typical barrier) in 24, and that much higher in 11. Only 10 of the lower ones were converged saddles that lead to the products, and those were at most 0.5 eV lower.", "As a test of the program alone, VASP made r²SCAN+rVV10 single points on the same structures for 1099 steps of smaller fragments without spin. Its barriers differed from our DFT code's by a mean 0.004 eV (0.6% of their mean size), and by at most 0.03."], "outcome": "On the lowest proposed path DFT couldn't converge this step's saddle, so the barrier is only an estimate, which may be too high or too low. The top is no stationary point: DFT relaxed it with its reacting coordinates held where PET-MAD's path was highest, and with springs on any other bond within the adsorbate that was about to part. ", "reaction_energy_eV": {"rev-vdW-DF2": -0.17, "r²SCAN+rVV10": -0.26, "optB88-vdW": -0.09, "RPBE": -0.04, "range": "0.22 eV, 157% of their mean size (0.17 eV without RPBE)", "signs": "agree"}, "in_rev-vdW-DF2": {"apart": {"Al(CH3)3F*": "Al to 3 W; C to 1 W (×2); H to 1 W (×2); F to 1 W", "Al(CH3)3*": "Al to 3 W; C to 1 W (×3)", "F*": "F to 2 W"}, "at_the_top": {"bonds_to_the_slab_Å": {"Al1–W(s)": [2.69, 2.77, 2.98], "C2–W(s)": [2.6], "C6–W(s)": [2.29, 2.59], "H8–W(s)": [2.03], "F14–W(s)": [2.05]}, "own_bonds_Å": {"Al1–C2": 2.04, "Al1–C6": 2.44, "C6–H8": 1.18, "Al1–C10": 1.96, "Al1–F14": 2.13}, "bader_charge_e": -0.62, "bader_charges_e": {"Al1": 2.15, "C2": -0.76, "C6": -0.56, "C10": -0.68, "F14": -0.78}, "work_function_eV": {"clean": 5.02, "with_it": 4.64}, "d_band_centre_of_the_bonded_atoms_when_clean_eV": 0.0, "largest_move_of_a_slab_atom_Å": 0.11, "wavenumbers_cm-1": "116i 47 92 110 118 135 142 166 205 210 243 257 277 357 391 431 502 530 606 632 650 677 683 781 1163 1226 1262 1303 1325 1383 1396 1402 1445 2186 2653 2841 2917 2924 2964 2989 2997 3048", "structure_Å": "Al1 0.00 0.00 2.29; C2 -0.28 -1.97 2.69; H3 -1.12 -1.88 3.40; H4 -0.55 -2.90 2.11; H5 0.62 -2.29 3.24; C6 2.40 0.35 2.04; H7 2.21 1.19 2.74; H8 3.57 0.42 2.03; H9 2.36 -0.60 2.62; C10 -0.14 1.27 3.77; H11 -1.14 1.16 4.21; H12 0.62 1.21 4.57; H13 -0.10 2.27 3.32; F14 -2.05 0.49 1.96; W(s) -0.50 -1.97 0.11; W(s) -1.43 0.64 0.01; W(s) 1.33 0.66 0.04; W(s) 4.05 0.60 0.06"}}, "doubts": ["Some of these results are doubtful; see the notes after them."], "notes_on_the_results": {"doubts": ["Al(CH3)3F* has a pose 0.84 eV lower in rev-vdW-DF2 that counts as broken, though its Al–C distance is only 2.71 Å, so its energy depends on where a bond is taken to end."]}, "run_times": ["a search for a fragment's poses with the learned potential PET-MAD (78 atoms): 622 s on 16 vCPUs (AMD EPYC).", "a search for a step's saddles with the learned potential PET-MAD (78 atoms): 3,438 s on 16 vCPUs (Intel Xeon).", "rev-vdW-DF2 search for a saddle and its ends in our DFT code, with the learned potential PET-MAD choosing the steps (78 atoms): 10,713 s on 16 vCPUs (Intel Xeon).", "rev-vdW-DF2 relaxation of a slab in our DFT code (64 atoms): 78 s on 16 vCPUs (Intel Xeon).", "rev-vdW-DF2 single point on a slab in our DFT code, with a search for lower electronic states, 3 runs (64 to 78 atoms): 122 to 322 s each on 16 vCPUs (AMD EPYC, Intel Xeon).", "r²SCAN+rVV10 single point on a slab in our DFT code, with a search for lower electronic states, 2 runs (64 to 78 atoms): 151 to 525 s each on 16 vCPUs (AMD EPYC, Intel Xeon).", "optB88-vdW single point on a slab in our DFT code, with a search for lower electronic states, 2 runs (64 to 78 atoms): 45 to 110 s each on 16 vCPUs (AMD EPYC, Intel Xeon).", "RPBE single point on a slab in our DFT code, with a search for lower electronic states, 2 runs (64 to 78 atoms): 29 to 65 s each on 16 vCPUs (AMD EPYC).", "searches for saddles and their ends with a learned potential, and not DFT (78 atoms): 28 s on one shared H100.", "rev-vdW-DF2 force constants of an adsorbate by finite differences in our DFT code, 3 runs (78 atoms): 888 to 1,316 s each on 16 vCPUs (AMD EPYC)."]}